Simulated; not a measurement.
{"formula": "La3Mg2Sb3O14", "space_group": "R-3m", "property": "Seebeck coefficient against doping and temperature", "of": {"carriers": "holes"}, "method": {"name": "Boltzmann equation at a constant relaxation time, on r²SCAN's bands with spin–orbit coupling", "program": "The DFT code and BoltzTraP2 26.3.1", "known_error": "In our only tests with gaps over 1 eV in r²SCAN, on three oxides and TiCoSb, whose gaps reach 2.2 eV, it fell short of all 14 measured coefficients, typically by a third."}, "notes": ["BoltzTraP2 interpolated the bands from 73 k-points that symmetry leaves distinct, and misses further points near the edges by about 3 meV.", "Each mass is that of one parabolic band with as many holes and the same conductivity or Seebeck coefficient.", "The values without an axis are for grains of all orientations side by side.", "While one sign of carrier conducts, the coefficient depends on how the relaxation time changes with energy, and not on its length. The second set of values has scattering in proportion to the density of states, which in doped crystals missed measurements by more, nearly always falling short, and sometimes had the wrong sign.", "Doping only moves the Fermi level in the static crystal's bands, which is crude at 10²¹ per cm³. Phonon drag and polarons are left out, and whether the crystal can be so doped or so heated isn't calculated.", "The remaining notes are on the crystal's structure and ground state.", "The gap in r²SCAN is typically 20 to 30% too narrow, by our tests."], "caution": "Some of these results are doubtful; see the notes after them.", "values": {"net_doping_per_cm3": [1e+18, 1e+19, 1e+20, 1e+21], "seebeck_coefficient_microvolt_per_K": {"300 K": [663, 466, 282, 154], "600 K": [800, 602, 405, 218], "900 K": [848, 650, 452, 256]}, "seebeck_coefficient_with_scattering_by_density_of_states_microvolt_per_K": {"300 K": [541, 344, 155, 20], "600 K": [681, 482, 286, 110], "900 K": [756, 558, 360, 171]}, "seebeck_coefficient_by_axis_microvolt_per_K": {"a": {"300 K": [652, 456, 271, 136], "600 K": [788, 590, 393, 207], "900 K": [841, 643, 445, 251]}, "c": {"300 K": [716, 520, 342, 219], "600 K": [838, 640, 442, 246], "900 K": [865, 666, 468, 269]}}, "conductivity_over_relaxation_time_1e18_per_ohm_m_s": {"300 K": [0.0092, 0.091, 0.86, 6.4], "600 K": [0.0052, 0.052, 0.51, 4.6], "900 K": [0.0036, 0.036, 0.35, 3.3]}, "conductivity_over_relaxation_time_by_axis_1e18_per_ohm_m_s": {"a": {"300 K": [0.012, 0.11, 1.1, 7.5], "600 K": [0.0059, 0.058, 0.57, 5.0], "900 K": [0.0038, 0.038, 0.38, 3.5]}, "c": {"300 K": [0.0044, 0.044, 0.42, 4.2], "600 K": [0.0039, 0.038, 0.38, 3.8], "900 K": [0.003, 0.03, 0.3, 2.9]}}, "fermi_level_below_the_valence_band_top_eV": {"300 K": [-0.13, -0.07, 0.0, 0.07], "600 K": [-0.35, -0.23, -0.11, 0.02], "900 K": [-0.59, -0.41, -0.23, -0.05]}, "conductivity_mass_in_electron_masses": {"300 K": [3.1, 3.1, 3.3, 4.4], "600 K": [5.4, 5.4, 5.5, 6.1], "900 K": [7.9, 7.9, 8.0, 8.5]}, "seebeck_mass_in_electron_masses": {"300 K": [3.7, 3.7, 4.1, 6.4], "600 K": [5.4, 5.4, 5.4, 5.6], "900 K": [5.2, 5.2, 5.2, 5.1]}, "highest_power_factor_over_relaxation_time_1e10_W_per_m_K2_s": {"300 K": 15, "600 K": 22, "900 K": 22}, "doping_at_that_power_factor_per_cm3": {"300 K": 1e+21, "600 K": 1e+21, "900 K": 1e+21}, "seebeck_coefficient_at_that_power_factor_microvolt_per_K": {"300 K": 154, "600 K": 218, "900 K": 256}, "gap_of_these_bands_eV": 3.6}, "structure": {"cell": {"a": 7.497, "c": 17.744}, "sites": [["La", "9d", 0.5, 0, 0.5], ["Mg", "3a", 0, 0, 0], ["Mg", "3b", 0, 0, 0.5], ["Sb", "9e", 0.5, 0, 0], ["O", "6c", 0, 0, 0.111], ["O", "18h", 0.1327, 0.8673, 0.687], ["O", "18h", 0.1422, 0.8578, 0.4413]], "relaxed_in": "r²SCAN", "starting_structure": "a calculated one from the Open Quantum Materials Database"}, "ground_state": {"method": "r²SCAN", "program": "dft", "energy_above_hull_meV_per_atom": 7, "magnetic_order": "none"}, "notes_on_the_results": {"notes": ["The bands have a gap of 3.60 eV, against a gap of 3.66 eV without spin–orbit coupling. r²SCAN puts empty f bands too low and filled ones too high, so these results would be unreliable if the narrow f bands of La lay near a band edge, which this calculation doesn't tell.", "Within 0.3 eV of their top, the valence bands have maxima at Γ (one valley), at Γ (one valley, shared by 3 bands, 0.09 eV lower), at the zone-boundary point k = (0, 0, 1.5) (one valley, 0.11 eV lower), at the zone-boundary point k = (0, 0, 1.5) (one valley, 0.23 eV lower) and further off at other points. Here k is in the reciprocal axes of the conventional cell. Valleys with a barrier of under 15 meV between them count as one.", "The highest power factor is sought among the dopings of 10¹⁷ to 10²¹ per cm³ that give the coefficient the carriers' own sign, and leave the Fermi level within 0.5 eV of the gap. At 300, 600 and 900 K it is still rising at one of those limits.", "The remaining notes are on the crystal's structure and ground state.", "The crystal lies 7 meV per atom above another structure of this formula, one from our own calculations in space group Cm."]}, "run_times": {"this_property": ["r²SCAN+SOC single point with band energies, 3 runs (22 atoms, 50 k-points): from 13 s (bands at 19 k-points) to 48 s (bands at 60 k-points) on 16 vCPUs, summing to 90 s.", "BoltzTraP2, band interpolation and Boltzmann transport (22 atoms, 19 bands, 73 irreducible k-points): 6 s on 4 vCPUs (AMD EPYC).", "BoltzTraP2, band interpolation and search for valleys (22 atoms, 19 bands, 73 irreducible k-points): 3 s on 4 vCPUs (AMD EPYC).", "Together these used 25 vCPU-minutes."]}}